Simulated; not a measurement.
{"formula": "CuMnSnSe4", "space_group": "Imma", "property": "Mössbauer parameters", "of": {"nucleus": "119Sn"}, "method": {"name": "r²SCAN", "program": "dft", "known_error": "In our tests its isomer shifts missed 27 measured ones by 0.12 mm/s on average, and its splittings were typically a quarter off, and too large for tin(II)."}, "notes": ["The parameters are for atoms at rest. Velocities are for the γ ray of 23.87 keV. The splitting has the sign of eQVzz, for the excited level's tabulated quadrupole moment Q of −132 mb (Stone, IAEA, INDC(NDS)-0833, 2021).", "The hyperfine field rests on the calculated magnetic order, leaves out its orbital and dipolar parts, and isn't given as a value. At Sb in Pd₂MnSb it was 15% too large (Phys. Rev. C 13, OSTI 7362589).", "The isomer shift is against CaSnO₃ or SnO₂, from the density at the nucleus by a straight line that is fitted to the measured shifts of 27 sites. How well it ranks similar crystals hasn't been tested.", "Spin–orbit coupling is left out, which can move the gradients at and beside Sn. In our tests it moved some heavy elements' by next to nothing, and Bi's in Bi₂Se₃ by over half.", "The gradients are those of the magnetic state, whose order, uneven filling of the orbitals or slight distortion can give a site a gradient or an asymmetry that the structure's symmetry forbids.", "The remaining notes are on the crystal's structure and ground state.", "Without a U, r²SCAN can turn an insulating sulfide or selenide with moments into a metal, as r²SCAN did GaV₄S₈ in our tests, though most such metals had no gap in HSE06 either.", "r²SCAN can give a metal moments that are too large, or that the real one lacks, and can choose the wrong order."], "values": {"sites": {"Sn": {"isomer_shift_mm_per_s": 1.62, "quadrupole_splitting_mm_per_s": 0.24, "Vzz_1e21_V_per_m2": -2.84, "asymmetry": 0.34, "Vzz_axis": "along c (towards a neighbouring Se)", "contact_hyperfine_field_T": null}}}, "structure": {"cell": {"a": 7.594, "b": 7.736, "c": 10.722}, "sites": [["Cu", "4e", 0, 0.25, 0.6361], ["Mn", "4c", 0.25, 0.25, 0.25], ["Sn", "4a", 0, 0, 0], ["Se", "8h", 0, 0.0165, 0.2508], ["Se", "8i", 0.2482, 0.25, 0.4929]], "relaxed_in": "r²SCAN", "starting_structure": "a calculated one from the Alexandria database"}, "ground_state": {"method": "r²SCAN", "program": "dft", "energy_above_hull_meV_per_atom": 9, "magnetic_order": "ferromagnetic"}, "notes_on_the_results": {"notes": ["At Sn the calculation gives a contact hyperfine field of +19.0 T, counted as positive along the crystal's net spin moment.", "By Löwdin's projections, Sn's valence shell holds 1.31 s and 2.05 p electrons, of which the p orbital along the axis of Vzz holds 0.69 electrons, and the two across it 0.68 each on average. These counts move charge from anions to cations, so they compare only between sites with like neighbours, and to about 0.03 electron. In our tests an imbalance of under 0.2 electron followed the gradient poorly. In a few test crystals an s electron was worth about +3.6 mm/s of shift, and a p electron −0.4."]}, "run_times": {"this_property": ["r²SCAN single point with electric field gradients, 2 runs (14 atoms, spin-polarised): 59 s (300 k-points) and 1.9 min (576 k-points) on 16 vCPUs (AMD EPYC).", "r²SCAN single point (14 atoms, 300 k-points, spin-polarised): 76 s on 16 vCPUs (AMD EPYC).", "Together these used 66 vCPU-minutes."]}}